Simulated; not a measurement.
{"formula": "Y4SeS5", "space_group": "Immm", "property": "Bader charges", "method": {"name": "r²SCAN+rVV10, with Bader's analysis of the density", "program": "our DFT code", "known_error": "In our tests on over 100 crystals, our DFT code's and VASP's mean charges of an element differed by 0.01 e in the median, and by about 0.3 e at most, in perchlorates, where our DFT code's match a calculation with all the electrons."}, "notes": ["Sites are numbered by element in the order of the structure's list, and are given only where an element's atoms differ by 0.05 e or more.", "A Bader charge is not an oxidation state: in a salt it's usually smaller, and in an alloy it also counts how the atoms share the space.", "Our own script averages the atoms' charges, and gives any maximum of the density on a bond between two like atoms of a non-metal or metalloid to those atoms."], "caution": "The crystal's structure or ground state is in some doubt; see the notes after the results.", "structure": {"cell": {"a": 4.047, "b": 7.531, "c": 16.096}, "sites": [["Y", "4g", 0, 0.2385, 0], ["Y", "4i", 0, 0, 0.2893], ["Se", "2c", 0.5, 0.5, 0], ["S", "2b", 0, 0.5, 0.5], ["S", "8l", 0, 0.2632, 0.1659]], "relaxed_in": "r²SCAN+rVV10", "starting_structure": "a calculated one from the Alexandria database"}, "values": {"mean_charges_e": {"Y": 2.03, "Se": -1.34, "S": -1.36}, "charges_of_unlike_sites_e": {"Y1": 2.0, "Y2": 2.06}, "mean_basin_volumes_Å3": {"Y": 14.8, "Se": 31.1, "S": 31.0}}, "ground_state": {"method": "r²SCAN+rVV10", "program": "our DFT code", "energy_above_hull_meV_per_atom": 64, "magnetic_order": "none"}, "notes_on_the_results": {"notes": ["The remaining notes are on the crystal's structure and ground state.", "The crystal's relaxation moved far from the starting structure.", "The crystal's relaxation began in space group C2/m with 10 atoms in the primitive cell, and ended within 0.03 Å of the higher symmetry of space group Immm.", "At its size, the gap in r²SCAN+rVV10 is typically 20 to 40% too narrow, by our tests, and can be under half the real one."]}, "run_times": {"this_property": ["Our DFT code, r²SCAN+rVV10 single point with Bader charges (10 atoms, 160 k-points): 10 s on 16 vCPUs (AMD EPYC)."]}}